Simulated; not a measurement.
{"formula": "K2ThRe2N6", "space_group": "C2/m", "property": "electric field gradients and quadrupole couplings", "method": {"name": "r²SCAN", "program": "dft", "known_error": "In our tests on 74 crystals, 83 quadrupole couplings of various elements lay typically 10% from the measured ones, and within 25% four times in five, though small ones can be far off."}, "notes": ["The gradients are for atoms at rest. Vzz is the tensor's principal value of largest size. A coupling is the size of eQVzz/h, for the isotope's tabulated quadrupole moment Q (Stone, IAEA, INDC(NDS)-0833, 2021). A site's number counts its element's sites in the structure's order. The gradients are calculated with harder PAW data than usual, which can change the gradients at elements other than Re by about a tenth.", "Spin–orbit coupling is left out, which can move the gradients at and beside Th and Re. In our tests it moved some heavy elements' by next to nothing, and Bi's in Bi₂Se₃ by over half.", "The remaining notes are on the crystal's structure and ground state.", "The gap in r²SCAN is typically 20 to 30% too narrow, by our tests."], "values": {"sites": {"K": {"Vzz_1e21_V_per_m2": 0.95, "asymmetry": 0.3, "isotope": "39K", "quadrupole_coupling_size_MHz": 1.38, "highest_NQR_line_MHz": 0.701}, "Th": {"Vzz_1e21_V_per_m2": 21.9, "asymmetry": 0.75, "isotope": "229Th", "quadrupole_coupling_size_MHz": 1648, "highest_NQR_line_MHz": 454}, "Re": {"Vzz_1e21_V_per_m2": 38.3, "asymmetry": 0.09, "Vzz_axis": "at 75° to its shortest bond (to N)", "isotope": "187Re", "quadrupole_coupling_size_MHz": 1796, "highest_NQR_line_MHz": 538}, "N1": {"Vzz_1e21_V_per_m2": 6.53, "asymmetry": 0.17, "isotope": "14N", "quadrupole_coupling_size_MHz": 3.23, "highest_NQR_line_MHz": 2.56}, "N2": {"Vzz_1e21_V_per_m2": 6.32, "asymmetry": 0.21, "isotope": "14N", "quadrupole_coupling_size_MHz": 3.13, "highest_NQR_line_MHz": 2.51}}}, "structure": {"cell": {"a": 10.8, "b": 6.239, "c": 7.373, "beta": 122.57}, "sites": [["K", "4i", 0.2064, 0, 0.6778], ["Th", "2a", 0, 0, 0], ["Re", "4i", 0.4564, 0, 0.2917], ["N", "4i", 0.2631, 0, 0.1524], ["N", "8j", 0.0336, 0.2615, 0.2626]], "relaxed_in": "r²SCAN", "starting_structure": "a calculated one from the Alexandria database"}, "ground_state": {"method": "r²SCAN", "program": "dft", "energy_above_hull_meV_per_atom": 44, "magnetic_order": "none"}, "notes_on_the_results": {"notes": ["By Löwdin's projections, Re's d orbitals hold 5.19 electrons, and dxy + dx²−y² − (dxz + dyz)/2 − dz² is −0.13, with z along the axis of Vzz. These counts move charge from anions to cations, so they compare only between sites with like neighbours, and to about 0.03 electron. A positive imbalance makes Vzz more positive, but uneven p orbitals, which aren't counted, often outweigh it."]}, "run_times": {"this_property": ["r²SCAN single point with electric field gradients (11 atoms, 180 k-points, 800 eV cutoff): 78 s on 4 vCPUs (Intel Xeon).", "r²SCAN single point (11 atoms, 180 k-points): 37 s on 4 vCPUs (Intel Xeon).", "Together these used 7.7 vCPU-minutes."]}}